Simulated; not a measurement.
{"step": "H in the O vacancy → the vacancy + H on a nearby anion, in a cell of charge +1", "site": "a vacancy of O", "place": "0.5 Å into the amorphous Al₂O₃ from interface 2, amorphous Al₂O₃ over amorphous SiO₂", "stack": "amorphous Al₂O₃ on amorphous SiO₂", "series": ["the reactions of one O vacancy (at O227, a vacancy of O) in a stack of amorphous Al₂O₃ on amorphous SiO₂, by the reagent"], "model": "The clean cell has 235 atoms and is 11.0 × 11.0 Å in the plane. It repeats 11 Å of amorphous Al₂O₃ and 13 Å of amorphous SiO₂, with no vacuum. The periodic stack has 11 Å of amorphous Al₂O₃ and 13 Å of amorphous SiO₂, with two abrupt interfaces and no hydrogen. Both glasses were melted and quenched together, with walls to keep their cations from mixing, on the learned potential NEP89, and then annealed on the learned potential PET-MAD, while a restraint kept the layers from polarising along the normal. This one was chosen from 8 that r²SCAN relaxed, by their energies, gaps, built-in fields and odd coordinations. r²SCAN aged it by keeping whichever of 140 local disturbances lowered it, and relaxed its atoms and its period at a fixed area. It is one model of many possible local structures.", "method": "Plane-wave PAW DFT in our DFT code, with waves that fade out about a cutoff of 510 eV and end at 561, the one k-point (¼, ¼, ¼) and 0.01 eV of Gaussian smearing. A model of springs sketched routes for this step, with its possible partners and the sides from which they meet. A learned potential followed those, and proposed 4 routes. The meta-GGA r²SCAN took a single point at each one's top, and relaxed the ends of the lowest 2, with all atoms free in a fixed lattice. It ran a climbing-image nudged elastic band of five inner images on 1 of them. The screened hybrid HSE06 then relaxed that route's ends and band again. The values in the double range-separated hybrid HISS are single points on HSE06's structures. A charge's periodic images are removed by this study's own solution of Komsa and Pasquarello's model for layered dielectrics. A band edge is the bulk's in the same functional, lined up by the potential in its layer. Every functional's start, top and end were solved with a search for lower electronic states. This is one step at one site of one model, and another mechanism can be lower. The energies have no vibrations, tunnelling or temperature.", "known_errors": "Against 10 measured activation energies of H₂'s reaction with dangling bonds and of the H's loss, with zero-point terms, HSE06 was 0.35 eV off on average (16% of their size). That missed our marks, but beat predicting no change between like cases. The others' mean misses were: HISS 0.36 eV (17%), r²SCAN 0.39 eV (18%). At the Si and Ge of a channel, its barriers counted from H₂ in the gas were on average 0.33 eV too low (21%), and its energies to free an H atom 0.48 eV too high (18%). Some of the measured barriers count from H₂ dissolved in the oxide, which could move that first error by 0.1 eV (6%) either way. Those are all in Si, SiGe, SiC or SiO₂, and no other material's, passivant's or step's energy was checked. In 162 cases drawn at random, a wider search from another seed found a top over 0.1 eV lower in r²SCAN for 11, by up to 1.05 eV (65% of its barrier). In 124 cases, VASP's r²SCAN barrier on the same structures differed by 0.01 eV on average (0.9%).", "conventions": "The reaction energy is the end's less the start's. Each is this route's own local minimum, with the reactants or the products side by side, and their lowest form can lie well under it. Atoms keep their numbers in the clean stack, but for added ones and the site's own H, which follow those, and z runs across the layers. Each near atom is given in one periodic image, so a bond may cross the cell's edge. An IAO charge is an atom's charge in our DFT code's intrinsic atomic orbitals. This thin cell's gap is wider than the bulk's, so it can hold a carrier on atoms that it would leave in a thick layer.", "bonds_in_HSE06": {"broken": ["Al24–H236", "Al48–H236"], "formed": ["Al24–Al48", "O91–H236"]}, "barrier_eV": {"HSE06": 2.3, "HISS": 2.58, "r²SCAN": 2.36}, "reverse_barrier_eV": {"HSE06": 1.32, "HISS": 1.44, "r²SCAN": 1.2}, "reaction_energy_eV": {"HSE06": 0.98, "HISS": 1.15, "r²SCAN": 1.16}, "agreement_of_the_functionals": {"spread_of_the_barrier": "0.28 eV, or 12% of HSE06's barrier", "all_give_the_reaction_energy_one_sign": true}, "paths": {"HSE06": {"distance_along_it_angstrom": [0.0, 0.83, 1.59, 2.29, 3.2, 3.95, 4.69], "uncorrected_energy_eV": [0.0, 0.51, 2.28, 1.56, 1.15, 0.99, 0.92], "lengths_angstrom": {"Al24–Al48": [3.33, 3.09, 2.86, 2.7, 2.67, 2.66, 2.66], "Al24–H236": [1.69, 1.7, 2.22, 2.86, 3.61, 4.14, 4.55], "Al48–H236": [1.69, 1.75, 1.75, 2.12, 2.37, 2.48, 2.53], "O91–H236": [2.63, 2.12, 1.27, 0.98, 0.97, 0.97, 0.97]}}, "r²SCAN": {"distance_along_it_angstrom": [0.0, 0.87, 1.7, 2.38, 3.24, 4.0, 4.74], "uncorrected_energy_eV": [0.0, 0.44, 2.33, 1.75, 1.37, 1.19, 1.1], "lengths_angstrom": {"Al24–Al48": [3.34, 3.1, 2.85, 2.7, 2.67, 2.66, 2.66], "Al24–H236": [1.69, 1.69, 2.26, 2.89, 3.6, 4.15, 4.56], "Al48–H236": [1.7, 1.74, 1.76, 2.11, 2.37, 2.48, 2.53], "O91–H236": [2.63, 2.17, 1.26, 0.98, 0.97, 0.97, 0.97]}}}, "hydrogen's_vibrations_in_r²SCAN": {"moving_atoms_with_all_others_held": ["H236"], "harmonic_modes_per_cm": {"start": [629, 813, 1934], "top": ["1272i", 888, 1682], "end": [436, 1008, 3497]}, "zero_point_energy_to_add_eV": {"barrier": {"H": -0.05, "D": -0.035}, "reverse_barrier": {"H": -0.147, "D": -0.104}, "reaction_energy": {"H": 0.097, "D": 0.069}}}, "rates": {"about": "Estimates as (kT/h) exp(−barrier/kT), with any zero-point term above, and with no entropy or tunnelling. They are for atoms that already lie as at that end, so the supply of a reactant isn't in them. A barrier under 0.15 eV has none, nor has a path with no top between its ends, or an end that is held or that lies over a dip. The isotope ratio is from the harmonic partition functions of the modes above. An error of 0.1 eV is a factor of 18 at 125 °C, and of 6 at 400 °C.", "forward at 125 °C": {"log10_per_second": {"HSE06": -15.6, "HISS": -19.1, "r²SCAN": -16.3}, "spread_in_decades": 3.5, "rate_over_that_with_D_for_every_moving_H": 1.7}, "forward at 400 °C": {"log10_per_second": {"HSE06": -3.7, "HISS": -5.8, "r²SCAN": -4.1}, "spread_in_decades": 2.1, "rate_over_that_with_D_for_every_moving_H": 1.5}, "reverse at 125 °C": {"log10_per_second": {"HSE06": -1.9, "HISS": -3.4, "r²SCAN": -0.4}, "spread_in_decades": 3.0, "rate_over_that_with_D_for_every_moving_H": 4.0}, "reverse at 400 °C": {"log10_per_second": {"HSE06": 4.4, "HISS": 3.5, "r²SCAN": 5.3}, "spread_in_decades": 1.8, "rate_over_that_with_D_for_every_moving_H": 2.5}}, "electrons_in_HSE06": {"gap of amorphous Al₂O₃, eV": 5.44, "start": {"iao_charges": {"H236": -0.29, "Al24": 1.33, "Al48": 1.36, "Al35": 1.37, "O91": -0.93}, "localised orbitals over the valence edge of amorphous Al₂O₃": [{"eV": -0.99, "spin": "both", "filling": 1.0, "largest_shares": {"O91": 0.22, "O197": 0.13, "O202": 0.05}}, {"eV": 6.11, "spin": "both", "filling": 0.0, "largest_shares": {"H236": 0.1, "Al24": 0.07, "Al48": 0.06, "O102": 0.04}}]}, "top": {"iao_charges": {"H236": 0.23, "Al24": 1.0, "Al48": 1.13, "Al35": 1.37, "O91": -0.85}, "localised orbitals over the valence edge of amorphous Al₂O₃": [{"eV": 0.69, "spin": "both", "filling": 1.0, "largest_shares": {"H236": 0.24, "Al24": 0.18, "O91": 0.18, "Al48": 0.15}}, {"eV": 5.77, "spin": "both", "filling": 0.0, "largest_shares": {"Al48": 0.18, "H236": 0.15, "Al24": 0.07, "O99": 0.06}}]}, "end": {"iao_charges": {"H236": 0.44, "Al24": 0.98, "Al48": 0.91, "Al35": 1.36, "O91": -0.77}, "localised orbitals over the valence edge of amorphous Al₂O₃": [{"eV": 1.02, "spin": "both", "filling": 1.0, "largest_shares": {"Al48": 0.36, "Al24": 0.3, "O79": 0.06}}, {"eV": 6.84, "spin": "both", "filling": 0.0, "largest_shares": {"Al48": 0.09, "Al24": 0.07, "H236": 0.05, "O202": 0.04}}]}}, "ends_in_HSE06": {"start": [{"atom": "H236", "bonds_angstrom": {"Al24": 1.688, "Al48": 1.693}, "bond_angles_degrees": [159.9]}, {"atom": "Al24", "bonds_angstrom": {"H236": 1.688, "O228": 1.69, "O102": 1.711, "O79": 1.798}, "bond_angles_degrees": [96.7, 102.9, 107.1, 111.1, 116.7, 120.4]}, {"atom": "Al48", "bonds_angstrom": {"O91": 1.688, "H236": 1.693, "O90": 1.752, "O67": 1.776}, "bond_angles_degrees": [98.9, 100.3, 102.1, 114.0, 116.5, 125.1]}, {"atom": "Al35", "bonds_angstrom": {"O234": 1.688, "O183": 1.735, "O67": 1.748, "O59": 1.82}, "bond_angles_degrees": [92.0, 92.1, 110.9, 112.4, 117.7, 130.7]}, {"atom": "O91", "bonds_angstrom": {"Si155": 1.605, "Al48": 1.688}, "bond_angles_degrees": [123.0]}], "end": [{"atom": "H236", "bonds_angstrom": {"O91": 0.971}}, {"atom": "Al24", "bonds_angstrom": {"O228": 1.741, "O102": 1.77, "O79": 1.884, "Al48": 2.664}, "bond_angles_degrees": [94.4, 99.7, 103.3, 108.2, 117.5, 129.0]}, {"atom": "Al48", "bonds_angstrom": {"O90": 1.813, "O67": 1.817, "O91": 1.913, "Al24": 2.664}, "bond_angles_degrees": [93.9, 97.6, 103.8, 105.0, 114.9, 136.3]}, {"atom": "Al35", "bonds_angstrom": {"O234": 1.692, "O183": 1.734, "O67": 1.748, "O59": 1.828}, "bond_angles_degrees": [91.3, 91.4, 110.5, 112.3, 120.4, 130.2]}, {"atom": "O91", "bonds_angstrom": {"H236": 0.971, "Si155": 1.705, "Al48": 1.913}, "bond_angles_degrees": [119.0, 119.3, 121.7]}]}, "near_atoms_in_HSE06_angstrom": {"start": {"H236": [0.06, -0.9, 0.73], "O91": [-1.36, 1.16, -0.09], "Al48": [-1.39, -0.08, 1.05], "Al24": [1.48, -1.76, 1.0], "Si155": [-0.39, 2.43, 0.02], "O202": [1.14, 1.9, 0.21], "O67": [-1.12, 0.39, 2.74], "O220": [-1.47, -1.71, -2.13], "O102": [3.0, -1.0, 0.79], "O228": [1.32, -3.08, -0.03], "O90": [-2.96, -0.84, 1.23], "Al12": [2.09, 1.98, 1.6], "O197": [-0.8, 3.24, 1.38], "O63": [-0.48, 3.37, -1.29], "O79": [1.08, -2.32, 2.66], "O234": [1.56, 1.24, 3.08], "Al35": [0.21, 0.57, 3.86], "O99": [-1.72, -3.21, 1.65], "O225": [-3.73, -0.2, -1.87], "Si141": [-3.05, -1.51, -2.5], "Al5": [-0.21, -3.54, 2.55], "Al3": [-3.43, -2.45, 1.9], "Al1": [-4.4, 0.05, 1.77], "Al41": [-2.34, 0.8, 4.05], "O233": [-2.77, 2.39, -3.62]}, "top, those over 0.1 Å from the start": {"H236": [0.0, 0.0, 0.0], "O91": [-0.92, 0.87, -0.14], "Al48": [-1.27, -0.31, 1.16], "Al24": [1.26, -1.6, 0.9], "Si155": [-0.29, 2.4, 0.01], "O202": [1.29, 2.09, 0.16], "O102": [2.9, -0.98, 0.77], "O228": [1.2, -3.05, -0.03], "O197": [-0.9, 3.06, 1.35], "O63": [-0.56, 3.3, -1.3]}, "end, those over 0.1 Å from the start": {"H236": [-2.05, 1.01, -0.81], "Al48": [-1.12, -0.36, 1.11], "Al24": [1.23, -1.61, 0.94], "O102": [2.85, -0.93, 0.76], "O90": [-2.86, -0.85, 1.24], "O197": [-0.93, 3.19, 1.34]}}, "run_times": ["r²SCAN relaxation in our DFT code (235 atoms): 40 s on 16 vCPUs (AMD EPYC).", "r²SCAN single point with a search for lower states in our DFT code, 4 runs (235 atoms): 67 to 166 s each on 16 vCPUs (AMD EPYC, Intel Xeon).", "sketches of the reaction's routes from a model of springs: 4 s on 2 vCPUs (AMD EPYC).", "searches for saddles and their ends with a learned potential, and not DFT (235 atoms): 70 s on one shared H100.", "r²SCAN single point in our DFT code, 4 runs (235 atoms): 45 to 93 s each on 16 vCPUs (Intel Xeon).", "r²SCAN relaxation of a reaction's end in our DFT code, 4 runs (235 atoms): 54 to 362 s each on 16 vCPUs (AMD EPYC, Intel Xeon).", "r²SCAN elastic band in our DFT code (235 atoms): 434 s on 16 vCPUs (AMD EPYC).", "HSE06 relaxation in our DFT code (235 atoms): 16 s on one H200.", "HSE06 single point with a search for lower states in our DFT code (235 atoms): 25 s on one H200.", "HSE06 relaxation of a reaction's end in our DFT code, 2 runs (235 atoms): 174 to 223 s each on 16 vCPUs (AMD EPYC).", "HSE06 elastic band in our DFT code (235 atoms): 3,611 s on 16 vCPUs (Intel Xeon 6975P-C).", "HSE06 single point with a search for lower states in our DFT code, 3 runs (235 atoms): 1,294 to 1,652 s each on 16 vCPUs (AMD EPYC 9755, Intel Xeon Platinum 8488C).", "HISS single point with a search for lower states in our DFT code, 3 runs (235 atoms): 1,387 to 1,489 s each on 16 vCPUs (Intel Xeon).", "HISS single point with a search for lower states in our DFT code (235 atoms): 36 s on one H200.", "r²SCAN displacements of hydrogen in our DFT code, 3 runs (235 atoms): 81 to 131 s each on 16 vCPUs (AMD EPYC, Intel Xeon)."]}